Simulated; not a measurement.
{"formula": "AgNiCoF6", "space_group": "C2/c", "property": "band gap and magnetic moments under pressure", "method": {"name": "r²SCAN+U (U = 2.4 eV on Ni and 2.3 eV on Co), from cells of slightly less and more volume with the shape and atoms relaxed, at 0 K", "program": "dft", "known_error": "In our tests of r²SCAN on nine mostly stiff crystals without moments, the gap's dE/d ln V was on average 1.0 eV from the measured one and its dE/dP 7 meV per GPa, though a soft crystal's error per GPa can be many times that, and those tests say nothing of a magnet's slopes."}, "notes": ["The remaining notes are on the crystal's structure and ground state.", "The crystal's structure is within 0.1 Å of space group P-31c.", "In our tests on five chlorides and bromides, the gap in r²SCAN with a U was up to 1.5 eV too narrow. We have tested no fluoride, whose gap may be several eV too narrow.", "r²SCAN+U can choose the wrong magnetic order, or give one to a crystal that really has none.", "With a U, an order of the d orbitals can distort a crystal far more than it really does."], "caution": "Some of these results are doubtful; see the notes after them.", "values": {"gap_slope_with_pressure_meV_per_GPa": null, "gap_slope_with_log_volume_eV": null, "least_direct_gap_slope_with_log_volume_eV": null, "log_moment_slope_with_log_volume": 0.06, "hydrostatic_bulk_modulus_GPa": 46.3}, "structure": {"cell": {"a": 5.242, "b": 9.094, "c": 10.004, "beta": 90.52}, "sites": [["Ag", "4a", 0, 0, 0], ["Ni", "4e", 0, 0.3301, 0.25], ["Co", "4e", 0, 0.6653, 0.25], ["F", "8f", 0.1343, 0.4963, 0.8537], ["F", "8f", 0.1761, 0.1882, 0.8547], ["F", "8f", 0.1912, 0.1803, 0.3569]], "relaxed_in": "r²SCAN+U (U = 2.4 eV on Ni and 2.3 eV on Co)", "starting_structure": "a calculated one from the Alexandria database"}, "ground_state": {"method": "r²SCAN+U", "program": "dft", "energy_above_hull_meV_per_atom": 35, "band_gap_eV": 0.47, "magnetic_order": "antiferromagnetic"}, "notes_on_the_results": {"notes": ["With 2% less and more volume (steps of 0.02 in ln V), and the shape and atoms relaxed, in the same magnetic order, the pressure changes by +0.95 and −0.90 GPa, which is a bulk modulus of 46.3 GPa. Each 1% of volume changes a by 0.04%, b by 0.09% and c by 0.87%, and the angles too.", "The r²SCAN+U gap changes by −128 meV when squeezed and by +104 meV when stretched. Those make no single slope. The squeezed side alone gives a dE/d ln V of 6.40 eV and the stretched side 5.21, and neither counts as a result.", "The least direct gap changes by −128 meV when squeezed and by +104 meV when stretched. Those make no single slope. The squeezed side alone gives a dE/d ln V of 6.40 eV and the stretched side 5.21, and neither counts as a result.", "The integral of the spin density's size, which is 0.66 μB per atom, changes by −0.12% when squeezed and by +0.13% when stretched, so d ln m/d ln V is 0.06.", "The remaining notes are on the crystal's structure and ground state.", "The crystal's relaxation began in space group P-31c with 18 atoms in the primitive cell, and didn't keep that symmetry."]}, "run_times": {"this_property": ["r²SCAN+U relaxation in a fixed cell, 9 runs (36 atoms, 90 k-points, spin-polarised): from 51 s (2 steps) to 2.3 min (5 steps) on 16 vCPUs (AMD EPYC), summing to 13 min.", "r²SCAN+U single point with band energies, 3 runs (36 atoms, 90 k-points, bands at 57 k-points, spin-polarised): 58 to 89 s each on 16 vCPUs (AMD EPYC), summing to 3.5 min.", "Together these used 4.4 vCPU-hours."]}}